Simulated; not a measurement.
{"formula": "Ag2Ge3Te4", "space_group": "C2/m", "property": "Bader charges", "method": {"name": "r²SCAN+rVV10, with Bader's analysis of the density", "program": "our DFT code", "known_error": "In our tests on over 100 crystals, our DFT code's and VASP's mean charges of an element differed by 0.01 e in the median, and by about 0.3 e at most, in perchlorates, where our DFT code's match a calculation with all the electrons."}, "notes": ["A Bader charge is not an oxidation state: in a salt it's usually smaller, and in an alloy it also counts how the atoms share the space.", "Our own script averages the atoms' charges, and gives any maximum of the density on a bond between two like atoms of a non-metal or metalloid to those atoms.", "The values leave out spin–orbit coupling.", "The remaining notes are on the crystal's structure and ground state.", "r²SCAN+rVV10 puts Cu's and Ag's filled d levels too high, so such a compound's gap is typically 0.6 to 1.1 eV too narrow, and can close."], "values": {"mean_charges_e": {"Ag": 0.14, "Ge": 0.46, "Te": -0.42}, "mean_basin_volumes_Å3": {"Ag": 20.9, "Ge": 21.9, "Te": 32.6}}, "structure": {"cell": {"a": 13.888, "b": 4.369, "c": 9.815, "beta": 126.91}, "sites": [["Ag", "4i", 0.3046, 0, 0.6082], ["Ge", "2a", 0, 0, 0], ["Ge", "4i", 0.37, 0, 0.2276], ["Te", "4i", 0.0489, 0, 0.3427], ["Te", "4i", 0.3215, 0, 0.9119]], "relaxed_in": "r²SCAN+rVV10", "starting_structure": "a calculated one from the Alexandria database"}, "ground_state": {"method": "r²SCAN+rVV10", "program": "our DFT code", "energy_above_hull_meV_per_atom": 101, "magnetic_order": "none"}, "run_times": {"this_property": ["Our DFT code, r²SCAN+rVV10 single point with Bader charges (9 atoms, 180 k-points): 34 s on 4 vCPUs (AMD EPYC)."]}}